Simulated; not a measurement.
{"formula": "Sr2ZnHfS5", "space_group": "Cmc2_1", "property": "surface energy and band edges", "of": {"face": "(1 0 0)", "termination": "Sr2ZnHfS5, with Sr2ZnHfS5 at 1.94 Å beneath it as cut"}, "method": {"name": "r²SCAN on a slab, with HSE06 for the band edges that are marked so", "program": "dft", "known_error": "In our tests on ten faces, ionisation energies were on average 0.4 eV off in HSE06 and 0.8 in r²SCAN, and up to 1.1 and 1.7 too low (MgO), and seven faces' affinities 0.3 and 0.4 eV off on average, and up to 0.9 and 1.2; the surface energy is untested."}, "notes": ["The band edges are the crystal's own, and leave out the face's states in the gap.", "The cut breaks 11.3 Sr–S (2.93 to 3.44 Å), 3.8 Hf–S (2.59 to 2.61 Å) and 1.9 Zn–S (2.32 Å) bonds per nm², for the two new faces together.", "The slab is bare and stoichiometric. A learned potential (PET-OMat) chose its cut and starting positions, from which r²SCAN relaxed it, with its middle held. A reconstruction may have been missed.", "The values leave out spin–orbit coupling.", "The remaining notes are on the crystal's structure and ground state.", "The gap in r²SCAN is typically 20 to 30% too narrow, by our tests."], "caution": "Some of these results are doubtful; see the notes after them.", "values": {"surface_energy_J_per_m2": 0.84, "ionisation_energy_eV": 5.26, "electron_affinity_eV": 3.88, "ionisation_energy_hse06_eV": 5.62, "electron_affinity_hse06_eV": 3.7, "gap_at_face_eV": 1.09, "filled_surface_states_above_valence_top_eV": 0.29, "tensile_surface_stress_averaged_over_directions_N_per_m": 0.0, "outer_atoms_move_out_from_slab_middle_A": {"S": {"least": -0.33, "greatest": 0.44}, "Sr": -0.13, "Hf": -0.63, "Zn": -0.34}}, "structure": {"cell": {"a": 3.875, "b": 17.241, "c": 12.283}, "sites": [["Sr", "4a", 0, 0.1078, 0], ["Sr", "4a", 0, 0.1255, 0.3705], ["Zn", "4a", 0, 0.4447, 0.237], ["Hf", "4a", 0, 0.2109, 0.6643], ["S", "4a", 0, 0.0612, 0.6338], ["S", "4a", 0, 0.2845, 0.0247], ["S", "4a", 0, 0.3037, 0.3048], ["S", "4a", 0, 0.3539, 0.6794], ["S", "4a", 0, 0.4999, 0.4023]], "relaxed_in": "r²SCAN", "starting_structure": "a calculated one from the Alexandria database", "slab": {"atoms": 162, "thickness_A": 17.4, "surface_cell": {"a": 12.28, "b": 17.24, "gamma": 90.0}}}, "ground_state": {"method": "r²SCAN", "program": "dft", "energy_above_hull_meV_per_atom": 24, "magnetic_order": "none"}, "notes_on_the_results": {"notes": ["The surface stress isn't converged with thickness: a thinner slab gives 0.3 N/m.", "Another cut of this face gives 0.76 J/m²."]}, "run_times": {"this_property": ["The learned potential PET-OMat, first guess at the structure, which DFT may not use (18 atoms): 10 s on 4 vCPUs (AMD EPYC).", "The learned potential PET-OMat, screening and relaxations of candidate slabs, 4 runs (at most 128 atoms): from 66 s (1 face) to 6.3 min (14 faces) on 16 vCPUs, summing to 9.7 min.", "r²SCAN relaxation in a fixed cell, 11 runs (cell with vacuum): from 37 s (36 atoms, 10 k-points, 6 steps) to 2.7 min (162 atoms, 2 k-points, 7 steps) on 16 vCPUs, summing to 16 min.", "r²SCAN single point, 14 runs: from 11 s (18 atoms, 52 k-points) to 2.2 min (108 atoms, 4 k-points, cell with vacuum) on 16 vCPUs, summing to 15 min.", "r²SCAN single point, 5 runs: from 25 s (18 atoms, 32 k-points) to 76 s (36 atoms, 12 k-points, cell with vacuum) on 4 vCPUs (AMD EPYC), summing to 4.1 min.", "r²SCAN single point with band energies, 5 runs (cell with vacuum): from 61 s (54 atoms, 12 k-points, bands at 21 k-points) to 11 min (162 atoms, 4 k-points, bands at 12 k-points) on 16 vCPUs, summing to 28 min.", "r²SCAN single point with band energies, 2 runs (18 atoms, bands at 1 k-point): 18 s (20 k-points) and 32 s (81 k-points) on 4 vCPUs (AMD EPYC).", "HSE06 single point with band energies (18 atoms, 81 k-points, bands at 1 k-point): 38 s on 32 vCPUs (AMD EPYC).", "HSE06 single point, 4 runs (cell with vacuum): from 2.2 min (36 atoms, 10 k-points) to 2.4 min (108 atoms, 1 k-point) on 16 vCPUs (AMD EPYC), summing to 9.4 min.", "Together these used 22 vCPU-hours.", "These runs were for 6 cuts of its faces together."]}}